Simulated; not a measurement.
{"formula": "Y2HfGe2", "space_group": "P4/mbm", "property": "orbital make-up of the electronic states", "method": {"name": "r²SCAN, with Löwdin's projections of the states", "program": "our DFT code", "known_error": "In our tests on 61 crystals, our DFT code and VASP agreed within 0.05 eV on a centre and 1 point on a share nine times in ten, but another choice of orbitals often changes a share by 10 to 60% of itself, and typically moves a centre by 0.1 eV, or by 0.3 for an early metal's d and 0.7 for a metal's p."}, "notes": ["Our DFT code projects the states on free atoms' orbitals, made orthogonal by Löwdin's method, and our own script averages over energy, so counts and shares are approximate.", "A shell's centre is the mean energy of the middle 80% of its filled states, over all its element's atoms, and its marks are the means around their 10% and 90% points. Its count includes its share of the bonds, so a formally empty shell has one too.", "Energies are from the Fermi level, and states are counted down to −17 eV. A shell may have gaps between its marks, so its centre is a mean and needn't be a level. Weight in a distant band can pull a mark far out, and the centre too.", "Densities of states are of both spins, and are converged to about 5%, except beside narrow peaks and in dips. Those at the Fermi level are averaged over about 0.1 eV, so beside a steep edge they take in its tail.", "The rest of the states lies in shells that aren't named, such as most elements' outer s, or in no orbital, as between the atoms. Most metals' empty p shells aren't projected on, so their neighbours' counts and shares take in part of that weight.", "The d shell of Y is wide enough to take in part of the neighbours' states, so its weight in the filled states and at the Fermi level can be too high.", "These states are calculated without spin–orbit coupling, which would split Hf 5d."], "caution": "The crystal's structure or ground state is in some doubt; see the notes after the results.", "values": {"filled_shells": {"Y 4d": {"electrons_per_atom": 2.1, "centre_eV": -2.01, "lower_mark_eV": -6.7, "upper_mark_eV": -0.4}, "Hf 5d": {"electrons_per_atom": 2.8, "centre_eV": -1.48, "lower_mark_eV": -5.1, "upper_mark_eV": -0.2}, "Ge 4s": {"electrons_per_atom": 1.3, "centre_eV": -8.48, "lower_mark_eV": -9.6, "upper_mark_eV": -6.2}, "Ge 4p": {"electrons_per_atom": 3.1, "centre_eV": -2.33, "lower_mark_eV": -4.2, "upper_mark_eV": -0.8}}, "states_at_the_fermi_level_per_eV_per_atom": 0.61, "mean_states_per_eV_per_atom_in_ranges_from_the_fermi_level": {"−1.5 to 0 eV": 0.64, "−0.3 to 0 eV": 0.66, "0 to 0.3 eV": 0.58, "0 to 1.5 eV": 0.54}, "shares_at_the_fermi_level_percent": {"Hf 5d": 44, "Y 4d": 36, "Ge 4p": 12, "Ge 4s": 1, "the rest": 7}, "states_at_the_fermi_level_per_eV_per_atom_of_its_element": {"Y 4d": 0.55, "Hf 5d": 1.35, "Ge 4s": 0.008, "Ge 4p": 0.19}}, "structure": {"cell": {"a": 7.367, "c": 4.171}, "sites": [["Y", "4g", 0.167, 0.667, 0], ["Hf", "2b", 0, 0, 0.5], ["Ge", "4h", 0.3601, 0.8601, 0.5]], "relaxed_in": "r²SCAN", "starting_structure": "a calculated one from the Alexandria database"}, "ground_state": {"method": "r²SCAN", "program": "our DFT code", "energy_above_hull_meV_per_atom": 118, "magnetic_order": "ferromagnetic", "kind_of_order_is_decided_in_this_method": false}, "notes_on_the_results": {"notes": ["Within 1.5 eV of the Fermi level the density of states, per eV and atom and averaged over about 0.1 eV, is highest (1.02) at −0.80 eV. It stays above half of that from −0.97 to +0.83 eV. Within 1.5 eV of the Fermi level it is lowest (0.21) at −1.15 eV.", "The remaining notes are on the crystal's structure and ground state.", "The magnetic order is undecided, since the lowest states are too close to rank with confidence. DFT often gives a metal weak moments that the real one lacks, so this one's may not be real."]}, "run_times": {"this_property": ["Our DFT code, r²SCAN single point with density of states (10 atoms, 225 k-points, 1,296-point k-mesh for the density of states, spin-polarised): 29 s on 16 vCPUs (AMD EPYC)."]}}